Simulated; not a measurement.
{"formula": "CsCrP2O2Se4S", "space_group": "C2", "property": "Bader charges", "method": {"name": "r²SCAN+rVV10, with Bader's analysis of the density", "program": "our DFT code", "known_error": "In our tests on over 100 crystals, our DFT code's and VASP's mean charges of an element differed by 0.01 e in the median, and by about 0.3 e at most, in perchlorates, where our DFT code's match a calculation with all the electrons."}, "notes": ["Sites are numbered by element in the order of the structure's list, and are given only where an element's atoms differ by 0.05 e or more.", "A Bader charge is not an oxidation state: in a salt it's usually smaller, and in an alloy it also counts how the atoms share the space.", "Our own script averages the atoms' charges, and gives any maximum of the density on a bond between two like atoms of a non-metal or metalloid to those atoms.", "The remaining notes are on the crystal's structure and ground state.", "Without a U, the gap in r²SCAN+rVV10 of a compound with moments on an open d shell can be several times too narrow.", "r²SCAN+rVV10 can choose the wrong magnetic order, or give one to a crystal that really has none."], "caution": "The crystal's structure or ground state is in some doubt; see the notes after the results.", "values": {"mean_charges_e": {"Cs": 0.86, "Cr": 1.28, "P": 1.37, "O": -1.47, "Se": -0.36, "S": -0.51}, "charges_of_unlike_sites_e": {"Se1": -0.11, "Se2": -0.61}, "mean_basin_volumes_Å3": {"Cs": 38.0, "Cr": 14.3, "P": 12.4, "O": 16.1, "Se": 31.9, "S": 27.2}}, "structure": {"cell": {"a": 9.237, "b": 13.642, "c": 4.226, "beta": 93.69}, "sites": [["Cs", "2a", 0, 0, 0], ["Cr", "2b", 0, 0.7389, 0.5], ["P", "4c", 0.2085, 0.29, 0.3051], ["O", "4c", 0.1558, 0.8428, 0.5298], ["Se", "4c", 0.1224, 0.417, 0.9758], ["Se", "4c", 0.1849, 0.6648, 0.9242], ["S", "2b", 0, 0.2383, 0.5]], "relaxed_in": "r²SCAN+rVV10", "starting_structure": "a calculated one from the Open Quantum Materials Database"}, "ground_state": {"method": "r²SCAN+rVV10", "program": "our DFT code", "energy_above_hull_meV_per_atom": 377, "magnetic_order": "antiferromagnetic"}, "notes_on_the_results": {"notes": ["The remaining notes are on the crystal's structure and ground state.", "The crystal's relaxation moved far from the starting structure.", "Started from a learned potential's guess instead, DFT relaxes the crystal into another form, with space group C2 and 25.01 Å³ per atom, which is 192 meV per atom lower, and which the energy above the hull doesn't count."]}, "run_times": {"this_property": ["Our DFT code, r²SCAN+rVV10 single point with Bader charges (22 atoms, 180 k-points, spin-polarised): 3.9 min on 16 vCPUs (Intel Xeon)."]}}